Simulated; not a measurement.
{"subject": "Segregation of Mg to the coincidence interface of Ir(111) with O-terminated α-quartz SiO2(0001)", "series": ["Guests at the coincidence interface of Ir(111) with O-terminated α-quartz SiO2(0001), in which the guest changes", "Mg at the interfaces of Ir (fcc), in which the other material or the faces that meet changes"], "method": "Plane-wave PAW r²SCAN, at a cutoff of 570 eV, with no spin–orbit coupling, zero-point energy or entropy. The periodic cell has 146 sites and one guest for every 0.83 nm² of the interface, 9.8 Å from its images. Its size is fixed, and its second interface, whose atoms are held, is 12.7 Å away across the Ir. The learned potential PET-MAD proposed forms at the interface from 41 starts. r²SCAN relaxed 9 of those forms, mostly the likeliest to be lowest. The perfect crystal, in a cell of 108 sites, was searched likewise. The starts had the guest both on sites and in holes, and an atom that it replaces goes to the perfect crystal. One of the forms at the interface came instead from our search for this guest's hops. A guest beside a vacancy wasn't tried, and a large one may lie lower there. Nor was it tried on the sites of the SiO2 or inside that, where it may lie lower. Relaxations ran to 0.015 eV/Å, looser than the program's default, on 6 k-points with a Gaussian smearing of 0.25 eV. Each energy is a single point on 31 k-points, at a smearing of 0.15 eV, with a search for lower electronic states, extrapolated to no smearing. In those the program solves a few k-points and interpolates to the rest, which isn't its default, and the search's trials take a coarser mesh. The other cells' meshes are about as dense. The other methods are such single points on r²SCAN's lowest structures, scaled to their own volume of Ir: PBEsol (510 eV, lengths × 0.9959) and RPBE (510 eV, lengths × 1.011). Neighbours are an element's atoms up to 1.25 times as far as its nearest. A segregation energy is a form's energy less that of the guest's lowest form in the perfect crystal, so a negative one means that the interface binds it. Whether the guest would dissolve or precipitate isn't tested.", "known_errors": "In our tests on 6 cases at interfaces, twice the area moved the lowest segregation energy by 0.04 eV on average (8% of the mean size, and at most 0.11 eV), and the change in the work of separation by 0.07 eV on average (8% of the mean size, and at most 0.18 eV). Harder searches on other potentials found a form over 0.05 eV lower, in the bulk or at the interface, in none of 20 random cases, and on the faces in 4 of 20. None of those tests had a compound wire or SiO2. ", "lab_check": "Too few measurements could be compared to pass or fail our segregation energies at interfaces. Against the only one, a loosely measured enthalpy at Al's interface with Al₂O₃, r²SCAN bound the guest too weakly, by 57% of the measured size.", "clean_interface": {"method": "r²SCAN", "surface_cells_of_wire_and_partner": [13, 4], "angle_between_their_shortest_lattice_vectors_deg": 13.9, "wire_strain_percent": 0, "partner_principal_strains_percent": [-0.4, -0.4], "wire_thickness_A": 12.7, "partner_thickness_A": 11.1, "wire_atoms_in_a_full_layer": 13, "wire_atoms_added_at_the_interface": 0, "wires_outer_layers": [{"atoms": 13, "spacing_from_the_partners_first_layer_A": 1.86}], "pairs_across_the_interface": {"Ir-O": {"shortest_A": 1.94, "within_2.48_A": {"pairs_per_nm2": 14.4, "mean_A": 2.1}}, "Ir-Si": {"shortest_A": 3.01, "within_3.02_A": {"pairs_per_nm2": 1.2, "mean_A": 3.01}}}, "work_of_parting_one_layer_within_the_wire_J_m2": 5.17, "bonds_that_the_partners_bare_face_formed_A": {"O-O": [1.6, 1.61, 1.61, 1.61]}, "partner": "Every layer of it has distorted, by 0.25 to 0.74 Å.", "found_by": "learned potentials' searches over translations and the number of the wire's atoms, with the lowest forms relaxed in r²SCAN. The orientation and termination were chosen, and the interface was kept sharp."}, "doubts": ["Some of these results are doubtful; see the notes after them."], "in_the_perfect_crystal": [{"form": "in place of Ir", "r²SCAN": {"site_without_the_guest": {"neighbours": "12 Ir at a mean 2.72 Å", "Voronoi_volume_A3": 14.2}, "guest_to_neighbours_A": {"Ir": [2.73, 2.73, 2.73, 2.73, 2.73, 2.73, 2.73, 2.73, 2.73, 2.73, 2.73, 2.73]}, "guest_Voronoi_volume_A3": 14.4, "largest_move_of_the_host_A": 0.02, "guest_Bader_charge_e": 1.64}}], "at_the_interface": [{"form": "interstitial, 1.4 Å from the plane, towards the SiO2", "such_places_per_nm2": 1.2, "note": "The boundary slid or rebuilt around the guest, so this energy belongs to the cell's coverage and not to a lone atom.", "r²SCAN": {"nearest_site_of_the_clean_cell_A": 1.46, "guest_to_neighbours_A": {"O": [1.87, 2.01, 2.01, 2.15]}, "guest_Voronoi_volume_A3": 12.0, "largest_move_of_the_host_A": 1.49, "guest_Bader_charge_e": 1.74, "segregation_energy_eV": -3.29}}, {"form": "off its site, 1.2 Å from the plane, towards the SiO2, with one Ir site left empty 2.4 Å away", "such_places_per_nm2": 1.2, "r²SCAN": {"site_without_the_guest": {"neighbours": "1 O at a mean 2.15 Å and 9 Ir at a mean 2.71 Å", "Voronoi_volume_A3": 14.3}, "guest_off_that_site_A": 2.35, "guest_to_neighbours_A": {"O": [1.92, 1.97, 2.04, 2.1], "Si": [2.65, 3.0]}, "guest_Voronoi_volume_A3": 13.0, "largest_move_of_the_host_A": 0.23, "guest_Bader_charge_e": 1.76, "segregation_energy_eV": -3.03}}, {"form": "off its site, 1.1 Å from the plane, towards the SiO2, with one Ir site left empty 2.2 Å away", "such_places_per_nm2": 1.2, "r²SCAN": {"site_without_the_guest": {"neighbours": "1 O at a mean 2.18 Å and 9 Ir at a mean 2.70 Å", "Voronoi_volume_A3": 14.3}, "guest_off_that_site_A": 2.2, "guest_to_neighbours_A": {"O": [1.93, 2.01, 2.11, 2.11], "Si": [2.62, 2.98, 3.2]}, "guest_Voronoi_volume_A3": 13.1, "largest_move_of_the_host_A": 0.4, "guest_Bader_charge_e": 1.76, "segregation_energy_eV": -3.01}}, {"form": "interstitial, 1.3 Å from the plane, towards the SiO2", "such_places_per_nm2": 1.2, "r²SCAN": {"nearest_site_of_the_clean_cell_A": 1.71, "guest_to_neighbours_A": {"O": [1.88, 2.03, 2.06, 2.12]}, "guest_Voronoi_volume_A3": 12.0, "largest_move_of_the_host_A": 0.82, "guest_Bader_charge_e": 1.73, "segregation_energy_eV": -2.7}}, {"form": "interstitial, 1.3 Å from the plane, towards the SiO2", "such_places_per_nm2": 1.2, "r²SCAN": {"nearest_site_of_the_clean_cell_A": 1.76, "guest_to_neighbours_A": {"O": [1.89, 1.96, 2.0, 2.28]}, "guest_Voronoi_volume_A3": 11.8, "largest_move_of_the_host_A": 0.78, "guest_Bader_charge_e": 1.73, "segregation_energy_eV": -2.68}}, {"form": "off its site, 0.6 Å from the plane, towards the SiO2, with one Ir site left empty 1.6 Å away", "such_places_per_nm2": 1.2, "r²SCAN": {"site_without_the_guest": {"neighbours": "2 O at a mean 2.61 Å and 9 Ir at a mean 2.70 Å", "Voronoi_volume_A3": 14.7}, "guest_off_that_site_A": 1.64, "guest_to_neighbours_A": {"O": [2.01, 2.01, 2.17, 2.27], "Si": [2.74, 3.04, 3.42]}, "guest_Voronoi_volume_A3": 13.9, "largest_move_of_the_host_A": 0.39, "guest_Bader_charge_e": 1.75, "segregation_energy_eV": -2.63}}, {"form": "off its site, 0.7 Å from the plane, towards the SiO2, with one Ir site (the roomiest) left empty 1.8 Å away", "such_places_per_nm2": 1.2, "r²SCAN": {"site_without_the_guest": {"neighbours": "9 Ir at a mean 2.69 Å, 5 O at a mean 3.34 Å and 2 Si at a mean 3.95 Å", "Voronoi_volume_A3": 16.3}, "guest_off_that_site_A": 1.75, "guest_to_neighbours_A": {"O": [2.02, 2.14, 2.14], "Ir": [2.73, 2.89, 3.05, 3.37]}, "guest_Voronoi_volume_A3": 14.9, "largest_move_of_the_host_A": 0.56, "guest_Bader_charge_e": 1.73, "segregation_energy_eV": -2.13}}], "lowest_form": {"segregation_energy_eV": {"r²SCAN": -3.03, "PBEsol": -2.68, "RPBE": -2.57}, "agreement": "The methods agree on the sign. In r²SCAN, PBEsol and RPBE the interface binds the guest. They span 0.46 eV, or 15% of the largest."}, "cohesion": {"method": "The cell is parted between its two materials by 13 Å of vacuum, with a dipole correction, and relaxed. The change in the work of separation is the guest's energy on the faces less that in its lowest form at the interface (Rice and Wang's measure), so a positive one strengthens it and a negative one embrittles it. This is ideal brittle parting, with no plasticity, and it matters only as far as the guest gathers there. r²SCAN relaxed 2 of the potential's forms on the faces. The two materials stay joined at the cell's second interface.", "lab_check": "This sort missed its lab check, of the sign of a guest's effect on adhesion. With the guest in the lowest form that counted on either face, r²SCAN (in some cases r²SCAN+rVV10) had the right sign in 12 of 13 cases where it lowers a measured adhesion, and in 6 of 11 where it raises one (3 of 11 before we found values on oxides' faces unsound, and stopped counting them). With the guest kept on the wire's face those were 9 of 13 and 9 of 11. Most of the measurements are loose, and a bare face can be far more reactive than a real one.", "doubts": ["The bare oxygen-rich face is far more reactive than a real one, and the lowest way of pairing its oxygens wasn't searched for.", "Some of these results are doubtful; see the notes after them."], "with_the_guest_on_the_face_of_the_wire": {"form": "in place of Ir, 0.5 Å beyond the outermost plane of the face of Ir", "r²SCAN": {"site_without_the_guest": {"neighbours": "9 Ir at a mean 2.70 Å"}, "guest_off_that_site_A": 0.47, "guest_to_neighbours_A": {"Ir": [2.82, 2.82, 2.82, 2.82, 2.82, 2.82, 3.03, 3.03, 3.04]}, "largest_move_of_the_host_A": 0.06, "guest_Bader_charge_e": 1.61, "change_in_work_function_eV": -0.24, "segregation_energy_eV": -0.85}, "change_in_work_of_separation_eV_per_guest": {"r²SCAN": 2.18, "PBEsol": 1.7, "RPBE": 1.79}, "at_this_coverage": {"r²SCAN": {"J_m2": 0.42, "percent_of_the_clean_work": 12.0}}, "agreement": "The methods agree on the sign. In r²SCAN, PBEsol and RPBE it raises the work of this parting, which may not be the easiest. They span 0.48 eV, or 22% of the largest."}, "with_the_guest_on_the_face_of_the_other_material": "No value is given. That parting may be the easier one.", "notes_on_the_results": {"doubts": ["So its faces are metastable, and the value of a guest that disturbs them is unsure by up to about 3.6 eV."]}}, "structure": {"about": "The lowest form at the interface, relaxed in r²SCAN, in Å, from the guest outwards. The interface is normal to z.", "cell": [[9.515, 2.354, 0.0], [-6.797, 7.063, 0.0], [0.9, 0.048, 23.887]], "atoms": "Mg 0.00 0.00 0.00; O 0.60 1.82 -0.16; O 1.87 -0.62 -0.17; O -1.93 -0.61 -0.29; O -0.36 -1.48 1.44; Si -1.66 -1.99 0.54; O -1.54 1.96 1.17; Ir 0.75 1.85 -2.20; Si -0.28 2.90 0.70; Ir 2.11 -0.52 -2.21; O -1.00 -3.05 -0.50; Si 2.94 -1.51 0.68; Si 0.67 -2.10 2.57; Ir -2.01 1.88 -2.25; O 2.17 -1.99 2.02; Ir 0.67 -2.82 -2.26; O 1.63 1.07 3.12; O 0.58 3.24 2.02; Ir -3.30 -0.43 -2.03; Si -2.76 1.75 2.23; O -2.53 0.38 3.07; O -2.77 -2.62 1.48; O 0.51 -1.19 3.88; Si 1.93 2.59 2.64; Ir -1.99 -2.91 -2.27; O -0.59 4.22 -0.14; O 3.10 2.59 1.54; O 4.16 -0.57 1.17; Ir 0.71 0.26 -4.33; O 3.39 -2.81 -0.15; Ir 3.53 1.80 -2.19; Si 1.13 0.21 4.41; O -4.13 1.55 1.40; O 0.32 -3.63 2.91; Ir -1.96 0.24 -4.27; Ir -0.63 4.18 -2.15; O -4.84 -0.45 -0.38; Ir -0.64 -2.04 -4.38; Ir 3.45 -2.85 -2.14; Ir -0.62 2.59 -4.35; O -2.75 2.98 3.27; Ir 2.07 -2.08 -4.33; O -0.06 0.99 5.18; Si -3.39 -0.53 4.10; Ir 4.83 -0.53 -2.24; Si -5.30 0.82 0.55; Ir 2.11 2.59 -4.31; Ir 3.45 0.26 -4.36; Ir -4.72 1.94 -2.22; O -2.32 -1.32 5.01; O 2.35 3.48 3.90; Si 5.34 -0.47 2.27; Ir -3.32 -2.07 -4.36; O 2.38 -0.11 5.37; O -0.67 3.50 4.91; Ir -3.35 2.63 -4.35; O 5.18 0.80 3.26; O -5.92 1.95 -0.48; O -1.25 -3.69 4.99; Ir -4.65 0.26 -4.34; Si -0.05 2.42 5.95; O 5.39 -1.82 3.14; Si -1.59 -2.41 5.92; O -4.35 0.34 5.05; Ir -0.63 1.06 -6.57; Ir 0.72 -1.29 -6.57; Ir 4.81 -2.11 -4.33; O 3.78 -2.33 5.20; O -0.28 -1.79 6.62; Ir 2.09 1.06 -6.55; Ir -1.99 -1.29 -6.56; Si 4.83 -2.96 4.15; Si 3.17 -1.23 6.22; O 1.48 2.62 6.43; Ir 0.72 3.40 -6.57; Ir -3.35 1.05 -6.56; Ir 3.44 -1.29 -6.57; Ir -0.64 -3.66 -6.59; Ir -1.98 3.42 -6.58; O -0.95 2.43 7.27; Ir 2.09 -3.65 -6.56; O 2.20 -1.93 7.30; Si -4.79 1.46 6.13; O -3.49 2.16 6.77; Ir -7.38 1.82 -2.22; Ir -6.07 2.63 -4.42; O -2.56 -2.93 7.07; O -5.57 2.63 5.31; Si 0.70 -2.07 7.88; Ir -4.71 -1.29 -6.59; O 4.38 -0.48 6.96; Si -6.82 2.64 4.29; Si 2.38 2.63 7.79; Si -2.39 2.22 7.94; Ir -0.63 -0.51 -8.78; Ir 7.53 -2.13 -4.34; Ir -6.07 1.06 -6.57; Ir 0.72 1.85 -8.80; Ir 2.08 -0.51 -8.81; O 2.59 1.23 8.61; O 0.41 -0.89 9.04; Ir 6.16 -1.28 -6.56; O -2.34 0.87 8.81; Ir -2.00 1.84 -8.80; O -5.69 0.83 7.30; Ir 0.71 -2.87 -8.81; O 0.42 -3.47 8.64; Ir -3.37 -0.51 -8.82; Ir -2.00 -2.86 -8.81; Ir 3.42 1.83 -8.78; O -3.87 -1.24 8.71; O 1.57 3.64 8.76; Si 5.64 -0.29 7.93; Ir -0.64 4.20 -8.80; Ir 3.44 -2.86 -8.77; O -2.63 3.48 8.98; Ir 4.80 -0.51 -8.79; Ir -4.71 1.85 -8.78; O 5.67 -1.45 9.10; Ir 0.24 1.13 10.76; Ir -1.06 -1.27 10.71; Ir 1.61 -1.23 10.72; Ir 0.73 0.29 -11.00; Ir 2.92 1.14 10.60; Ir -2.47 1.05 10.75; Ir -2.00 0.27 -10.98; Ir -0.64 -2.08 -10.99; Ir 0.29 -3.60 10.64; Ir -1.17 3.40 10.74; Ir 1.59 3.50 10.69; Ir -0.65 2.66 -11.06; Ir -3.86 -1.21 10.68; Ir 2.07 -2.06 -11.05; Ir 2.06 2.65 -11.02; Ir 3.42 0.30 -11.06; Ir 4.33 -1.24 10.73; Ir -7.44 1.84 -8.77; Ir 2.99 -3.63 10.68; Ir -3.36 -2.06 -11.07; Ir -3.38 2.62 -10.97; Ir -5.18 1.12 10.74; Ir -4.74 0.27 -11.01; Ir -2.00 -4.41 -11.06; Ir 4.79 -2.07 -10.95; Ir 6.99 -1.26 10.72; Ir -6.08 2.65 -11.04"}, "notes_on_the_results": {"doubts": ["A form at the interface that relaxed about 0.3 eV lower isn't counted, since in it the host slid or rebuilt."]}, "run_times": ["relaxations with the learned potential PET-MAD, which propose the guest's sites, 3 runs (108 to 146 atoms): 93 to 1,932 s each on 16 vCPUs (AMD EPYC, Intel Xeon).", "r²SCAN relaxation, 3 runs (108 to 109 atoms): 135 to 488 s each on 8 vCPUs (AMD EPYC).", "r²SCAN single point, with a search for lower electronic states, in the DFT code, 9 runs (108 to 147 atoms): 302 to 3,004 s each on 16 vCPUs (AMD EPYC, Intel Xeon).", "PBEsol stresses of the perfect crystal, for its lattice, in the DFT code (1 atoms): 5 s on 16 vCPUs (AMD EPYC).", "PBEsol single point, with a search for lower electronic states, in the DFT code (108 atoms): 116 s on 16 vCPUs (AMD EPYC).", "PBEsol single point, with a search for lower electronic states, in the DFT code, 3 runs (108 to 146 atoms): 22 to 30 s each on one H200.", "RPBE stresses of the perfect crystal, for its lattice, in the DFT code (1 atoms): 5 s on 16 vCPUs (AMD EPYC).", "RPBE single point, with a search for lower electronic states, in the DFT code (108 atoms): 447 s on 16 vCPUs (Intel Xeon).", "RPBE single point, with a search for lower electronic states, in the DFT code, 5 runs (108 to 146 atoms): 26 to 38 s each on one H100.", "r²SCAN relaxation, 6 runs (146 atoms): 18 to 34 s each on one H100.", "r²SCAN relaxation, 14 runs (146 to 147 atoms): 383 to 2,203 s each on 16 vCPUs (AMD EPYC, Intel Xeon).", "r²SCAN single point, with a search for lower electronic states, in the DFT code, 2 runs (146 atoms): 61 to 72 s each on one H200.", "PBEsol single point, with a search for lower electronic states, in the DFT code, 2 runs (146 atoms): 25 to 34 s each on one H100.", "r²SCAN relaxation (146 atoms): 22 s on one H200.", "r²SCAN single point, with a search for lower electronic states, in the DFT code (146 atoms): 97 s on one H100."]}